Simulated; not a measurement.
{"material": "amorphous SiO₂/largely crystalline HfO₂ with an oxide layer of 75% Lu and 25% P", "family": "dipole layers between amorphous silica and largely crystalline hafnia", "design": {"dopant": "Lu", "codopant": "P", "share": 25}, "added_cations_1e14_per_cm2": {"Lu": 5.44, "P": 1.81}, "method": "Learned potentials made this structure. NEP89 quenched the two films, and PET-MAD relaxed them, and then, with every mass set to 25 u, melted the middle of the stack at 5000 K, held it at 3200 K for 4.5 ps, cooled it to 1400 K in 9 ps and then to 100 K, and relaxed it. r²SCAN at 500 eV (PAW, Γ point, dipole correction) then relaxed it for up to 12 steps, towards 0.12 eV/Å. Atoms tagged 0 stayed where the potentials put them, and those tagged 2 moved as one body. The undoped stacks' and crystalline oxides' values were calculated beforehand in the DFT code, with the same PAW files. A threshold shift is the vacuum step of a blank, which is the same stack with a layer of HfO₂, less this stack's. In trials with P alone, no chain of bonds joined the silica to the hafnia in 3 of 16 cells. The shift of such a cell is that of two separate faces with the oxide between them, and not of a bonded gate stack.", "check_against_measurements": "This method missed its check: for six elements, differences between mean shifts were 0.32 V off, where 0.25 was allowed and predicting no change gives 0.44. That supports a large change's direction, and not its size. The other quantities are unchecked. No measured shift was compared for Lu. No measured shift was compared for P.", "limits": "There is no silicon channel, gate metal or fixed charge, and the layer was put at the interface by hand. The potentials have no explicit long-range electrostatics. PET-MAD's energies favour large dipoles more than r²SCAN's do, so it probably exaggerates differences between layers. The slab's free faces can set its gap. The melt's height is fixed by an assumed volume for each oxide, which the added thickness mostly repeats.", "note": "This is one small glass. Its step scatters from glass to glass by 0.6 to 1.2 V, depending on the layer, so only the mean of many is a prediction. A state's shares are as the DFT code divides it among the atoms, and another division would give other shares.", "zero_of_the_shifts": "The blank only adds HfO₂ to HfO₂, which should shift nothing, yet its vacuum step lies 0.26 ± 0.05 V from that of the stack with no layer, for an unknown cause. So the zero of these shifts is unsure by about that much, and those from the blank were mostly more negative than the measured ones.", "threshold_shift_of_all_cells_V": {"mean": -0.301, "standard_error": 0.088, "cells": 125, "mean_from_the_stack_with_no_layer": -0.046}, "r2SCAN": {"vacuum_step_hafnia_less_silica_eV": -0.117, "slab_gap_eV": 4.244, "highest_filled_state_shares": {"O": 0.93, "Si": 0.0, "Hf": 0.04, "Lu": 0.03, "P": 0.0}, "lowest_empty_state_shares": {"O": 0.7, "Si": 0.25, "Hf": 0.01, "Lu": 0.04, "P": 0.0}, "threshold_shift_V": -0.834, "largest_force_left_eV_per_angstrom": 0.09, "dopants": {"Lu": {"effective_coordination_number": 5.07, "oxygen_bond_angstrom": 2.188, "share_of_its_oxygens_on_Si": 0.35, "share_of_its_oxygens_on_Hf": 0.62}, "P": {"effective_coordination_number": 3.95, "oxygen_bond_angstrom": 1.543, "share_of_its_oxygens_on_Si": 0.25, "share_of_its_oxygens_on_Hf": 0.5}}, "Si_O_Si_bridges": 43, "oxygens_on_one_Si": 10, "O_O_bonds": 0}, "structure_from_the_learned_potentials": {"cell_angstrom": [10.5, 10.5, 29.0], "elements": "O O O O Si O O Si O O O Si O O Si O O Si O O O O O O O O O O Si O Si O Si O O Si O Si O O O O Si O Si O O Si O O Si Si Si O O Si O O O O O Si Si O Si Si O Si Si Si O O O O O O O O O O Hf Hf Hf Hf Hf O Hf O O Hf Hf O O O O O O O O Hf O O O Hf Hf O Hf O O Hf Hf O Hf O O Hf O O O O O O Hf O O Hf Hf Hf O O Hf Hf Hf O Hf O O O O O O O O O O Lu O Lu Lu P O O Lu Lu O O O P O O Lu O O O O O", "tags": "0100001010110000100011001011011001110111011010101010100011111110001101102121212122212111221212222211221212211112222121111221121121112222111112211111111111111111111111", "positions_angstrom": [[1.927, 1.31, 7.501], [9.144, 7.502, 12.024], [3.949, 4.829, 5.73], [0.362, 1.265, 5.38], [1.901, 1.433, 5.868], [4.692, 8.739, 5.246], [6.744, 6.796, 11.711], [2.369, 4.428, 5.86], [10.169, 2.794, 12.178], [0.579, 6.617, 7.304], [0.793, 6.262, 11.936], [5.479, 5.816, 11.708], [9.398, 4.539, 7.081], [5.057, 4.369, 7.931], [8.849, 8.543, 5.926], [2.846, 0.21, 5.354], [5.343, 9.464, 13.845], [0.757, 1.27, 8.618], [10.086, 7.746, 5.204], [2.122, 8.178, 5.725], [10.186, 10.073, 11.337], [8.634, 4.871, 11.547], [7.41, 8.107, 5.293], [7.438, 3.297, 8.306], [5.609, 2.392, 9.815], [5.612, 6.641, 6.54], [4.488, 8.016, 9.425], [2.393, 6.293, 9.785], [5.364, 5.053, 6.5], [1.869, 4.064, 11.253], [6.131, 1.006, 10.433], [6.166, 9.104, 7.364], [8.04, 3.655, 6.829], [2.216, 1.9, 12.888], [0.141, 5.065, 9.466], [8.999, 8.045, 9.089], [9.86, 1.13, 7.813], [0.846, 9.315, 10.398], [5.695, 0.818, 11.964], [0.446, 2.474, 9.582], [2.357, 2.89, 5.306], [8.166, 9.195, 9.883], [8.238, 6.413, 11.241], [6.804, 4.389, 6.019], [1.276, 3.108, 12.446], [1.598, 4.3, 7.316], [2.25, 8.64, 10.922], [5.981, 8.136, 6.056], [7.761, 9.884, 12.522], [1.528, 5.65, 5.105], [6.37, 10.468, 13.204], [9.491, 1.085, 6.226], [5.963, 3.794, 9.136], [8.904, 10.156, 5.774], [3.611, 9.394, 7.552], [0.962, 7.053, 5.786], [7.86, 1.097, 10.554], [0.045, 8.166, 9.571], [8.375, 6.64, 9.611], [1.288, 10.474, 9.406], [5.818, 4.823, 10.397], [8.569, 10.119, 11.154], [3.314, 7.484, 10.422], [8.875, 8.168, 7.5], [4.966, 9.235, 8.443], [0.256, 5.11, 7.819], [4.125, 6.686, 11.586], [10.405, 7.155, 13.031], [3.306, 9.262, 5.952], [1.305, 5.448, 10.639], [5.508, 10.396, 9.446], [8.444, 2.309, 6.006], [2.529, 6.52, 23.833], [2.579, 5.293, 20.211], [2.524, 1.271, 23.836], [6.754, 2.236, 16.625], [6.026, 8.96, 23.891], [9.325, 4.051, 15.94], [4.274, 1.31, 21.881], [4.455, 8.091, 18.12], [9.527, 5.149, 22.361], [4.277, 2.564, 23.466], [0.778, 7.812, 23.463], [10.087, 2.459, 16.738], [7.775, 7.813, 23.463], [2.497, 9.176, 16.336], [0.717, 6.41, 19.763], [9.556, 0.157, 20.3], [7.776, 1.313, 21.881], [0.777, 2.562, 23.464], [0.786, 1.169, 19.754], [2.527, 8.961, 23.895], [9.822, 8.288, 16.54], [0.778, 4.034, 22.075], [0.773, 1.312, 21.879], [2.527, 3.712, 23.893], [9.525, 6.517, 23.833], [7.774, 6.563, 21.878], [9.774, 7.827, 19.588], [4.334, 6.664, 19.677], [6.025, 6.52, 23.833], [9.527, 3.708, 23.886], [4.283, 5.332, 18.156], [2.529, 10.399, 22.366], [9.381, 9.195, 18.285], [6.026, 1.271, 23.836], [6.026, 5.149, 22.362], [6.402, 2.711, 19.277], [9.434, 5.384, 20.259], [7.673, 6.441, 19.662], [5.839, 3.92, 17.649], [7.776, 9.286, 22.075], [6.027, 10.4, 22.366], [9.527, 8.957, 23.887], [6.027, 3.711, 23.89], [7.827, 1.443, 19.777], [4.274, 6.561, 21.876], [7.455, 5.274, 17.928], [2.519, 0.068, 20.128], [3.792, 1.314, 15.266], [6.073, 0.195, 20.216], [4.276, 4.034, 22.076], [4.276, 7.811, 23.463], [0.953, 5.439, 18.088], [2.128, 2.644, 19.597], [7.777, 2.564, 23.464], [6.089, 9.288, 18.624], [2.204, 2.294, 14.926], [4.277, 9.284, 22.077], [1.532, 3.11, 16.774], [2.532, 4.161, 18.339], [2.724, 9.313, 18.371], [9.528, 10.399, 22.364], [0.78, 9.285, 22.077], [2.527, 5.149, 22.363], [7.776, 4.036, 22.074], [1.127, 3.884, 13.902], [5.998, 5.384, 20.232], [9.674, 2.212, 18.714], [7.669, 7.9, 18.05], [0.631, 1.173, 15.349], [9.527, 1.267, 23.836], [0.776, 6.56, 21.879], [5.426, 4.351, 15.593], [4.128, 2.886, 17.925], [9.182, 3.1, 10.365], [5.358, 5.116, 13.188], [0.64, 9.485, 15.396], [9.37, 4.212, 13.754], [6.316, 4.797, 14.436], [7.83, 10.474, 18.462], [2.35, 7.748, 19.544], [4.405, 9.962, 15.665], [4.312, 1.6, 19.622], [7.103, 6.045, 14.888], [7.276, 3.745, 13.91], [6.077, 7.874, 20.046], [7.209, 0.967, 15.934], [4.365, 0.032, 18.135], [6.929, 1.012, 14.384], [8.669, 6.288, 16.331], [8.743, 0.87, 16.108], [0.63, 8.441, 13.611], [9.81, 6.226, 14.223], [6.456, 10.196, 16.416], [0.735, 10.266, 18.169]]}, "structure_after_r2SCAN": {"cell_angstrom": [10.5, 10.5, 29.0], "elements": "O O O O Si O O Si O O O Si O O Si O O Si O O O O O O O O O O Si O Si O Si O O Si O Si O O O O Si O Si O O Si O O Si Si Si O O Si O O O O O Si Si O Si Si O Si Si Si O O O O O O O O O O Hf Hf Hf Hf Hf O Hf O O Hf Hf O O O O O O O O Hf O O O Hf Hf O Hf O O Hf Hf O Hf O O Hf O O O O O O Hf O O Hf Hf Hf O O Hf Hf Hf O Hf O O O O O O O O O O Lu O Lu Lu P O O Lu Lu O O O P O O Lu O O O O O", "tags": "0100001010110000100011001011011001110111011010101010100011111110001101102121212122212111221212222211221212211112222121111221121121112222111112211111111111111111111111", "positions_angstrom": [[1.927, 1.31, 7.501], [9.226, 7.334, 11.963], [3.949, 4.829, 5.73], [0.362, 1.265, 5.38], [1.901, 1.433, 5.868], [4.692, 8.739, 5.246], [6.783, 6.719, 11.722], [2.369, 4.428, 5.86], [10.196, 2.649, 11.951], [0.579, 6.617, 7.304], [0.902, 6.066, 11.859], [5.504, 5.756, 11.708], [9.398, 4.539, 7.081], [5.057, 4.369, 7.931], [8.849, 8.543, 5.926], [2.846, 0.21, 5.354], [5.336, 9.132, 13.532], [0.757, 1.27, 8.618], [10.086, 7.746, 5.204], [2.122, 8.178, 5.725], [10.178, 10.029, 11.309], [8.621, 4.764, 11.425], [7.41, 8.107, 5.293], [7.438, 3.297, 8.306], [5.619, 2.4, 9.821], [5.612, 6.641, 6.54], [4.524, 8.014, 9.432], [2.494, 6.223, 9.731], [5.364, 5.053, 6.5], [1.989, 3.906, 11.076], [6.126, 0.993, 10.397], [6.166, 9.104, 7.364], [8.04, 3.655, 6.829], [2.175, 1.577, 12.51], [0.174, 5.065, 9.441], [9.021, 8.014, 9.078], [9.86, 1.13, 7.813], [0.862, 9.288, 10.391], [5.662, 0.723, 11.894], [0.456, 2.534, 9.482], [2.357, 2.89, 5.306], [8.176, 9.178, 9.814], [8.251, 6.317, 11.187], [6.804, 4.389, 6.019], [1.327, 2.884, 12.182], [1.598, 4.3, 7.316], [2.268, 8.588, 10.875], [5.981, 8.136, 6.056], [7.745, 9.756, 12.401], [1.528, 5.65, 5.105], [6.317, 10.254, 13.044], [9.491, 1.085, 6.226], [5.957, 3.794, 9.133], [8.904, 10.156, 5.774], [3.611, 9.394, 7.552], [0.962, 7.053, 5.786], [7.85, 1.061, 10.501], [0.066, 8.15, 9.54], [8.368, 6.611, 9.563], [1.274, 10.479, 9.416], [5.828, 4.843, 10.347], [8.575, 10.091, 11.085], [3.354, 7.438, 10.418], [8.875, 8.168, 7.5], [4.966, 9.235, 8.443], [0.256, 5.11, 7.819], [4.16, 6.647, 11.594], [10.494, 6.922, 12.928], [3.306, 9.262, 5.952], [1.418, 5.318, 10.547], [5.49, 10.437, 9.374], [8.444, 2.309, 6.006], [2.544, 5.798, 23.457], [2.58, 4.617, 19.837], [2.54, 0.549, 23.46], [6.945, 1.731, 16.57], [6.041, 8.238, 23.516], [9.373, 3.566, 15.655], [4.289, 0.588, 21.506], [4.455, 7.483, 17.825], [9.542, 4.427, 21.985], [4.292, 1.841, 23.09], [0.793, 7.09, 23.087], [10.068, 1.948, 16.428], [7.79, 7.091, 23.087], [2.527, 8.634, 16.024], [0.718, 5.74, 19.408], [9.584, -0.549, 19.912], [7.791, 0.591, 21.505], [0.792, 1.84, 23.088], [0.813, 0.549, 19.405], [2.542, 8.239, 23.519], [9.895, 7.76, 16.347], [0.793, 3.312, 21.699], [0.788, 0.59, 21.504], [2.542, 2.99, 23.517], [9.54, 5.795, 23.458], [7.789, 5.84, 21.503], [9.718, 7.121, 19.297], [4.327, 6.042, 19.332], [6.04, 5.797, 23.457], [9.542, 2.986, 23.511], [4.264, 4.784, 17.772], [2.544, 9.677, 21.99], [9.399, 8.608, 18.088], [6.041, 0.548, 23.46], [6.042, 4.427, 21.986], [6.376, 2.085, 19.084], [9.464, 4.674, 19.896], [7.723, 5.824, 19.333], [5.901, 3.426, 17.521], [7.791, 8.564, 21.7], [6.042, 9.677, 21.99], [9.542, 8.235, 23.511], [6.042, 2.989, 23.514], [7.838, 0.827, 19.428], [4.29, 5.838, 21.5], [7.582, 4.697, 17.63], [2.52, -0.596, 19.771], [3.737, 0.845, 14.928], [6.083, -0.481, 19.854], [4.291, 3.312, 21.7], [4.291, 7.089, 23.087], [0.957, 4.845, 17.699], [2.154, 1.989, 19.205], [7.792, 1.841, 23.088], [6.106, 8.65, 18.288], [2.175, 1.855, 14.576], [4.292, 8.562, 21.701], [1.532, 2.551, 16.457], [2.562, 3.552, 17.975], [2.742, 8.679, 18.041], [9.543, 9.677, 21.988], [0.796, 8.563, 21.701], [2.542, 4.426, 21.987], [7.791, 3.313, 21.698], [1.222, 3.577, 13.676], [5.998, 4.689, 19.783], [9.682, 1.594, 18.41], [7.701, 7.315, 17.732], [0.589, 0.761, 14.983], [9.542, 0.545, 23.46], [0.791, 5.838, 21.503], [5.616, 3.866, 15.403], [4.198, 2.324, 17.622], [9.124, 3.045, 10.222], [5.398, 4.896, 13.094], [0.621, 9.119, 15.293], [9.418, 3.956, 13.549], [6.426, 4.372, 14.223], [7.839, 9.871, 18.114], [2.327, 7.095, 19.186], [4.379, 9.508, 15.383], [4.327, 0.963, 19.271], [7.31, 5.56, 14.655], [7.31, 3.351, 13.528], [6.092, 7.213, 19.704], [7.239, 0.491, 15.747], [4.365, -0.578, 17.76], [6.81, 0.75, 14.267], [8.832, 5.819, 16.149], [8.774, 0.304, 15.782], [0.718, 8.222, 13.447], [9.951, 5.937, 14.089], [6.451, 9.715, 16.127], [0.746, 9.684, 17.796]]}, "run_times": ["melt and quench of 2 cells with the learned potential PET-MAD, 64 runs (166 atoms): 4,031 to 7,036 s each on 4 vCPUs (AMD EPYC).", "r²SCAN relaxation, 126 runs (166 atoms): 109 to 1,159 s each on 16 vCPUs (AMD EPYC, Intel Xeon).", "HSE06 single point, 4 runs (166 atoms): 487 to 1,197 s each on 16 vCPUs (AMD EPYC, Intel Xeon)."]}